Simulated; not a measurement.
{"formula": "BiB3O6", "space_group": "P2_1/c", "property": "spin–orbit splittings at the band edges", "method": {"name": "r²SCAN with spin–orbit coupling", "program": "dft", "known_error": "In our tests on 11 semiconductors with no atom heavier than tellurium, r²SCAN's split-off energies were typically 5% under the measured ones (in Carrier and Wei, arXiv:cond-mat/0403409), while its gaps are usually too narrow, and its spin splittings have had only one test against measurement (Sakano et al., arXiv:1205.3005)."}, "notes": ["The bands, and so the gap, were made self-consistent with spin–orbit coupling, with no atom moved.", "The crystal has an inversion, which with time reversal keeps every level twofold, so no band's spins are split.", "Coordinates of k are in the reciprocal axes of the conventional cell.", "The remaining notes are on the crystal's structure and ground state.", "With spin–orbit coupling a gap in r²SCAN is usually too narrow, so it needn't be nearer the real one than the gap without."], "structure": {"cell": {"a": 4.263, "b": 11.713, "c": 7.278, "beta": 91.02}, "sites": [["Bi", "4e", 0.1609, 0.1149, 0.3695], ["B", "4e", 0.2, 0.0926, 0.8687], ["B", "4e", 0.3105, 0.6253, 0.4348], ["B", "4e", 0.319, 0.6614, 0.7941], ["O", "4e", 0.1481, 0.6266, 0.6173], ["O", "4e", 0.1929, 0.5296, 0.3215], ["O", "4e", 0.2117, 0.7223, 0.3246], ["O", "4e", 0.2288, 0.5795, 0.9389], ["O", "4e", 0.3441, 0.1581, 0.7258], ["O", "4e", 0.3559, 0.1162, 0.0411]], "relaxed_in": "r²SCAN", "starting_structure": "a calculated one from the Materials Project"}, "values": {"r²SCAN_gap_without_the_coupling_eV": 4.03, "r²SCAN_gap_with_the_coupling_eV": 3.49, "valence_top_at": "zone-boundary point k = (0.5, 0, 0)", "conduction_bottom_at": "zone-boundary point k = (0, 0.5, 0.5)", "valence_spin_splitting_meV": 0, "valence_spin_splitting_coefficient_α_eV_Å": 0, "conduction_spin_splitting_meV": 0, "conduction_spin_splitting_coefficient_α_eV_Å": 0}, "measured": ["Measured on Bi(BO2)3 (C2): band gap 4.55 eV (single crystal)."], "ground_state": {"method": "r²SCAN", "program": "dft", "energy_above_hull_meV_per_atom": 0, "magnetic_order": "none"}, "notes_on_the_results": {"notes": ["Without the coupling, neither edge is a threefold level that lies clear of the other bands, so no split-off energy is given.", "The remaining notes are on the crystal's structure and ground state.", "Without spin–orbit coupling, a wide gap in r²SCAN of an oxide of Bi is typically within about 10% of the measured edge of absorption."]}, "run_times": {"this_property": ["r²SCAN+SOC single point with band energies (40 atoms, 24 k-points, with a search for the band edges over many further k-points): 33 s on 16 vCPUs (AMD EPYC)."]}}